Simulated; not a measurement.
{"formula": "PbHfV2O8", "space_group": "P-3m1", "property": "band gap", "method": {"name": "HSE06, without phonons or spin–orbit coupling, but for the values that name the coupling", "program": "dft"}, "notes": ["The change that spin–orbit coupling makes to the gap is from HSE06 made self-consistent with it."], "values": {"band_gap_eV": 4.61, "gap_type": "indirect", "valence_top_at": "H", "conduction_bottom_at": "A", "least_direct_gap_eV": 4.71, "least_direct_gap_at": "A", "band_gap_with_spin_orbit_eV": 4.44, "least_direct_gap_with_spin_orbit_eV": 4.56}, "structure": {"cell": {"a": 5.624, "c": 6.876}, "sites": [["Pb", "1a", 0, 0, 0], ["Hf", "1b", 0, 0, 0.5], ["V", "2d", "1/3", "2/3", 0.231], ["O", "2d", "1/3", "2/3", 0.9941], ["O", "6i", 0.1639, 0.8361, 0.3099]], "relaxed_in": "r²SCAN", "starting_structure": "a calculated one from the Alexandria database"}, "ground_state": {"method": "r²SCAN", "program": "dft", "energy_above_hull_meV_per_atom": 29, "band_gap_eV": 3.55, "band_gap_with_spin_orbit_eV": 3.43, "magnetic_order": "none"}, "notes_on_the_results": {"on_the_method": {"known_error": "In our tests on 35 oxides of early transition metals to which it gave over 4 eV, HSE06's gap was always wider than the measured one, mostly an edge of absorption, by 1.0 eV on average."}}, "run_times": {"this_property": ["HSE06 single point with band energies (12 atoms, 36 k-points, bands at 3 k-points): 17 s on 16 vCPUs (Intel Xeon).", "HSE06 single point (12 atoms, 18 k-points): 10 s on 16 vCPUs (Intel Xeon).", "HSE06+SOC single point (12 atoms, 18 k-points): 38 s on 16 vCPUs (Intel Xeon).", "Together these used 17 vCPU-minutes."]}}